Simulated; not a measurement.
{"formula": "C11H19N3O6", "space_group": "P-1", "property": "orbital make-up of the electronic states", "method": {"name": "r²SCAN+rVV10, with Löwdin's projections of the states", "program": "our DFT code", "known_error": "In our tests on 61 crystals, our DFT code and VASP agreed within 0.05 eV on a centre and 1 point on a share nine times in ten, but another choice of orbitals often changes a share by 10 to 60% of itself, and typically moves a centre by 0.1 eV, or by 0.3 for an early metal's d and 0.7 for a metal's p."}, "notes": ["Our DFT code projects the states on free atoms' orbitals, made orthogonal by Löwdin's method, and our own script averages over energy, so counts and shares are approximate.", "A shell's centre is the mean energy of the middle 80% of its filled states, over all its element's atoms, and its marks are the means around their 10% and 90% points. Its count includes its share of the bonds, so a formally empty shell has one too.", "What a shell has below the lowest energy that is counted, as in the 2s bands of N, O and F, is left out, so its count can be short.", "Energies are from the valence-band top, and states are counted down to −12 eV. A shell may have gaps between its marks, so its centre is a mean and needn't be a level. Weight in a distant band can pull a mark far out, and the centre too.", "The shares of the highest filled and the lowest empty state are means over any states that are degenerate with them. Those within 0.3 eV can differ, since a flatter band nearby can outweigh that state.", "The rest of the states lies in shells that aren't named, such as most elements' outer s, or in no orbital, as between the atoms.", "The remaining notes are on the crystal's structure and ground state.", "In a crystal of molecules, the gap in r²SCAN+rVV10 was typically 35 to 45% narrower than by G₀W₀ in our tests."], "values": {"filled_shells": {"C 2p": {"electrons_per_atom": 2.7, "centre_eV": -4.97, "lower_mark_eV": -9.3, "upper_mark_eV": -1.4}, "H 1s": {"electrons_per_atom": 0.6, "centre_eV": -5.71, "lower_mark_eV": -9.6, "upper_mark_eV": -3.0}, "O 2p": {"electrons_per_atom": 4.8, "centre_eV": -2.72, "lower_mark_eV": -6.9, "upper_mark_eV": -0.3}, "N 2p": {"electrons_per_atom": 3.6, "centre_eV": -5.53, "lower_mark_eV": -9.9, "upper_mark_eV": -0.7}}, "shares_within_0.3_eV_of_the_valence_band_top_percent": {"O 2p": 70, "N 2p": 14, "C 2p": 9, "H 1s": 2, "the rest": 5}, "shares_within_0.3_eV_of_the_conduction_band_bottom_percent": {"C 2p": 67, "O 2p": 19, "N 2p": 9, "H 1s": 1, "the rest": 4}, "shares_of_the_highest_filled_state_percent": {"O 2p": 72, "N 2p": 16, "C 2p": 7, "H 1s": 1, "the rest": 4}, "shares_of_the_lowest_empty_state_percent": {"C 2p": 67, "O 2p": 19, "N 2p": 9, "H 1s": 1, "the rest": 4}}, "structure": {"cell": {"a": 6.95, "b": 9.78, "c": 11.193, "alpha": 63.41, "beta": 77.47, "gamma": 71.13}, "sites": [["C", "2i", 0.0052, 0.2654, 0.2245], ["C", "2i", 0.0176, 0.707, 0.2015], ["C", "2i", 0.0928, 0.1803, 0.3462], ["C", "2i", 0.1348, 0.2778, 0.108], ["C", "2i", 0.2023, 0.5804, 0.1853], ["C", "2i", 0.2179, 0.6498, 0.7839], ["C", "2i", 0.2406, 0.8468, 0.2161], ["C", "2i", 0.302, 0.1146, 0.3463], ["C", "2i", 0.3534, 0.9385, 0.781], ["C", "2i", 0.4183, 0.1351, 0.224], ["C", "2i", 0.4263, 0.724, 0.1946], ["H", "2i", -0.0021, 0.1661, 0.4395], ["H", "2i", 0.0251, 0.1965, 0.8952], ["H", "2i", 0.0635, 0.1366, 0.7041], ["H", "2i", 0.0713, 0.3451, 0.0115], ["H", "2i", 0.1102, 0.3444, 0.7456], ["H", "2i", 0.101, 0.6871, 0.3792], ["H", "2i", 0.1749, 0.5312, 0.1225], ["H", "2i", 0.1937, 0.9457, 0.1216], ["H", "2i", 0.2185, 0.5934, 0.5796], ["H", "2i", 0.2451, 0.485, 0.2826], ["H", "2i", 0.2513, 0.458, 0.5315], ["H", "2i", 0.2742, 0.8902, 0.2815], ["H", "2i", 0.3455, 0.7381, 0.0222], ["H", "2i", 0.3729, 0.0481, 0.4398], ["H", "2i", 0.3777, 0.1873, 0.5751], ["H", "2i", 0.4516, 0.2201, 0.8643], ["H", "2i", 0.4792, 0.6305, 0.2898], ["H", "2i", 0.5057, 0.5602, 0.1081], ["H", "2i", 0.4904, 0.7053, 0.5392], ["O", "2i", 0.1569, 0.5587, 0.5303], ["O", "2i", 0.2528, 0.9157, 0.892], ["O", "2i", 0.2877, 0.5859, 0.8963], ["O", "2i", 0.2781, 0.024, 0.6685], ["O", "2i", 0.3197, 0.6424, 0.6776], ["O", "2i", 0.4218, 0.2842, 0.5437], ["N", "2i", 0.0657, 0.7759, 0.2822], ["N", "2i", 0.3354, 0.2148, 0.1064], ["N", "2i", 0.3778, 0.6499, 0.1183]], "relaxed_in": "r²SCAN+rVV10", "starting_structure": "a measured one from the Crystallography Open Database"}, "ground_state": {"method": "r²SCAN+rVV10", "program": "our DFT code", "energy_above_hull_meV_per_atom": 133, "magnetic_order": "none"}, "run_times": {"this_property": ["Our DFT code, r²SCAN+rVV10 single point with density of states (78 atoms, 36 k-points, 378-point k-mesh for the density of states): 3.6 min on 16 vCPUs (Intel Xeon)."]}}